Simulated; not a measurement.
{"formula": "Hf2Ti3Sn", "space_group": "Fmmm", "property": "relaxed structure and formation energy", "method": {"name": "r²SCAN", "program": "dft", "known_error": "On alloys and other crystals with few anions or none in our tests, it missed measured formation enthalpies by 0.05 eV per atom and volumes by 1.5% on average. Its competing phases and elements may have used any of our builds. Put on one zero, their energies agreed within 0.13 meV per atom in nine of ten, but about one magnetic run in fifty ended in another state."}, "notes": ["A learned potential took the relaxation's first steps, and DFT finished it. No distortion of lower symmetry was looked for, except any that an order of spins or orbitals brings, so the crystal may be unstable against one.", "The values with spin–orbit coupling rest on a further run, with no atom moved and the spins started along c. All the others leave it out.", "The hull is built from a list of measured and predicted phases of these elements, in the same method. Most of those were relaxed by a learned potential and then loosely by DFT, which in a few left the potential's cell as it was.", "In our tests the cohesive energies of 22 transition metals missed by 0.4 eV per atom on average, and a compound carries its elements' errors in proportion.", "The states at the Fermi level are averaged over about 0.1 eV.", "A label such as Hf1 counts that element's sites, in the structure's order.", "The formation energy is relative to hcp Hf, ω-Ti (lower in r²SCAN than its usual form) and grey Sn.", "Our list of phases has no other structure of this formula, so none was compared.", "r²SCAN puts grey tin, the reference for Sn, about 0.1 eV per atom too far below white tin, the metal (against the real difference in Mehl et al., arXiv:2010.07168). So a metal's formation energy can be about 0.1 eV too high for each Sn atom, as our fit to measured intermetallics also finds, with a wide scatter. That changes its energy above the hull only where elemental Sn is a competing phase."], "caution": "Some of these results are doubtful; see the notes after them.", "values": {"formation_energy_eV_per_atom": -0.167, "energy_above_hull_meV_per_atom": 62, "cohesive_energy_eV_per_atom": 5.17, "band_gap_eV": 0.0, "states_at_fermi_level_per_eV_per_atom": 0.61, "unenhanced_sommerfeld_coefficient_mJ_per_K2_per_mol_of_atoms": 1.44, "density_g_per_cm3": 8.72, "volume_Å3_per_atom": 19.66, "magnetic_order": "antiferromagnetic", "kind_of_order_is_decided_in_this_method": false, "net_moment_μB_per_formula_unit": 0.0, "formation_energy_with_spin_orbit_eV_per_atom": -0.168, "band_gap_with_spin_orbit_eV": 0.0, "states_at_fermi_level_with_spin_orbit_per_eV_per_atom": 0.61, "dimensions_of_bonding": 3, "is_polar": false, "nearest_neighbours_Å": {"Ti–Ti": 2.67, "Ti–Sn": 2.79, "Hf–Hf": 2.92}, "neighbours": {"Hf1": "2 Hf at 2.99 Å, 4 Sn at 3.13 Å and 8 Ti (4 at 3.15 and 4 at 3.19 Å)", "Hf2": "2 Hf at 2.92 and 3.06 Å, 10 Ti (2 at 3.01, 4 at 3.12 and 4 at 3.14 Å) and 2 Sn at 3.16 Å", "Ti1": "2 Ti at 2.74 Å, 3 Sn (1 at 2.81 and 2 at 2.99 Å) and 6 Hf (2 at 3.01 and 4 at 3.19 Å)", "Ti2": "4 Ti (1 at 2.67, 1 at 2.74 and 2 at 2.99 Å), 1 Sn at 2.79 Å and 6 Hf (2 at 3.12, 2 at 3.14 and 2 at 3.15 Å)", "Sn": "5 Ti (2 at 2.79, 1 at 2.81 and 2 at 2.99 Å) and 6 Hf (4 at 3.13 and 2 at 3.16 Å)"}, "lowest_mixture_of_other_formulas": [{"formula": "Ti3Sn", "space_group": "Pm-3n", "share_of_atoms": 0.667, "formation_energy_eV_per_atom": -0.344, "structure_is_by_analogy": true}, {"formula": "Hf", "share_of_atoms": 0.333}], "energy_above_that_mixture_meV_per_atom": 62}, "structure": {"cell": {"a": 5.976, "b": 9.617, "c": 16.419}, "sites": [["Hf", "8f", 0.25, 0.25, 0.25], ["Hf", "8g", 0.244, 0, 0], ["Ti", "8i", 0, 0, 0.1604], ["Ti", "16m", 0, 0.2509, 0.0813], ["Sn", "8i", 0, 0, 0.3315]], "relaxed_in": "r²SCAN", "before_relaxation": {"source": "a calculated one from the Alexandria database", "space_group": "Fmmm", "cell": {"a": 5.999, "b": 9.603, "c": 16.4}, "sites": [["Hf", "8f", 0.25, 0.25, 0.25], ["Hf", "8g", 0.244, 0, 0], ["Ti", "8i", 0, 0, 0.1592], ["Ti", "16m", 0, 0.2497, 0.0809], ["Sn", "8i", 0, 0, 0.3312]]}}, "notes_on_the_results": {"notes": ["The magnetic order is undecided, since the lowest states are too close to rank with confidence. Only some starts reach its moments, and DFT often gives such a metal moments that the real one lacks, so this one's may not be real."]}, "run_times": {"relaxation_and_ground_state": ["The learned potential PET-MAD, first guess at the structure, which DFT may not use (12 atoms): 15 s on 4 vCPUs (AMD EPYC).", "r²SCAN single point, 11 runs (12 atoms): from 12 s (135 k-points, light settings) to 1.8 min (135 k-points, spin-polarised, light settings) on 4 vCPUs (Intel Xeon), summing to 7.9 min.", "r²SCAN single point, 16 runs: from 16 s (24 atoms, 96 k-points, spin-polarised, light settings) to 1.7 min (24 atoms, 90 k-points, spin-polarised, light settings) on 16 vCPUs, summing to 11 min.", "r²SCAN relaxation, 5 runs (12 atoms, 189 k-points, spin-polarised): from 33 s (7 steps) to 1.9 min (6 steps) on 16 vCPUs, summing to 5.3 min.", "r²SCAN single point with band energies (12 atoms, 384 k-points, bands at 176 k-points, spin-polarised): 2.8 min on 16 vCPUs (Intel Xeon).", "r²SCAN single point with density of states (12 atoms, 75 k-points, 600-point k-mesh for the density of states, spin-polarised): 16 s on 16 vCPUs (AMD EPYC).", "r²SCAN+SOC single point with density of states (12 atoms, 75 k-points, 600-point k-mesh for the density of states): 54 s on 16 vCPUs (AMD EPYC).", "Together these used 6.0 vCPU-hours."]}}